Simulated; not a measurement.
{"formula": "SnO2", "space_group": "Pnma", "property": "electric field gradients and quadrupole couplings", "method": {"name": "r²SCAN", "program": "dft", "known_error": "In our tests on 74 crystals, 83 quadrupole couplings of various elements lay typically 10% from the measured ones, and within 25% four times in five, though small ones can be far off."}, "notes": ["The gradients are for atoms at rest. Vzz is the tensor's principal value of largest size. A coupling is the size of eQVzz/h, for the isotope's tabulated quadrupole moment Q (Stone, IAEA, INDC(NDS)-0833, 2021). A site's number counts its element's sites in the structure's order.", "Spin–orbit coupling is left out, which can move the gradients at and beside Sn. In our tests it moved some heavy elements' by next to nothing, and Bi's in Bi₂Se₃ by over half.", "The remaining notes are on the crystal's structure and ground state.", "The gap of an oxide of Zn, Cd, In or tetravalent Sn in r²SCAN is often half the real one."], "caution": "Some of these results are doubtful; see the notes after them.", "structure": {"cell": {"a": 9.169, "b": 3.186, "c": 11.218}, "sites": [["Sn", "4c", 0.0593, 0.25, 0.1148], ["Sn", "4c", 0.0798, 0.25, 0.6058], ["O", "4c", 0.0752, 0.25, 0.9272], ["O", "4c", 0.2986, 0.25, 0.6481], ["O", "4c", 0.3838, 0.25, 0.9913], ["O", "4c", 0.4774, 0.25, 0.2148]], "relaxed_in": "r²SCAN", "starting_structure": "a calculated one from the Materials Project"}, "values": {"sites": {"Sn1": {"Vzz_1e21_V_per_m2": 6.62, "asymmetry": 0.86}, "Sn2": {"Vzz_1e21_V_per_m2": -5.88, "asymmetry": 0.96}, "O1": {"Vzz_1e21_V_per_m2": -6.68, "asymmetry": 0.09, "Vzz_axis": "at 65° to its shortest bond (to Sn)", "isotope": "17O", "quadrupole_coupling_size_MHz": 4.14, "highest_NQR_line_MHz": 1.24}, "O2": {"Vzz_1e21_V_per_m2": -10.1, "asymmetry": 0.03, "Vzz_axis": "along c", "isotope": "17O", "quadrupole_coupling_size_MHz": 6.22, "highest_NQR_line_MHz": 1.87}, "O3": {"Vzz_1e21_V_per_m2": -6.57, "asymmetry": 0.11, "Vzz_axis": "at 65° to its shortest bond (to Sn)", "isotope": "17O", "quadrupole_coupling_size_MHz": 4.07, "highest_NQR_line_MHz": 1.22}, "O4": {"Vzz_1e21_V_per_m2": -10.7, "asymmetry": 0.01, "Vzz_axis": "at 86° to its shortest bond (to Sn)", "isotope": "17O", "quadrupole_coupling_size_MHz": 6.65, "highest_NQR_line_MHz": 1.99}}}, "ground_state": {"method": "r²SCAN", "program": "dft", "energy_above_hull_meV_per_atom": 123, "magnetic_order": "none"}, "notes_on_the_results": {"notes": ["By Löwdin's projections, O1's p orbital along the axis of Vzz holds 1.80 electrons, and the two across it 1.62 each on average; O2's p orbital along the axis of Vzz holds 1.86 electrons, and the two across it 1.60 each on average; O4's p orbital along the axis of Vzz holds 1.88 electrons, and the two across it 1.60 each on average. These counts move charge from anions to cations, so they compare only between sites with like neighbours, and to about 0.03 electron. In our tests such counts followed large changes of a gradient, but not always those of about 10%.", "Where the asymmetry is near 1, Vzz's sign and axis say little.", "The remaining notes are on the crystal's structure and ground state.", "The crystal lies 123 meV per atom above another structure of this formula, one from the Materials Project in space group P4_2/mnm."]}, "run_times": {"this_property": ["r²SCAN single point with electric field gradients (24 atoms, 120 k-points): 43 s on 4 vCPUs (Intel Xeon).", "r²SCAN single point (24 atoms, 120 k-points): 55 s on 4 vCPUs (Intel Xeon).", "Together these used 6.5 vCPU-minutes."]}}